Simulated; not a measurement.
{"formula": "Ir6Al2B", "space_group": "Fm-3m", "property": "Mössbauer parameters", "of": {"nucleus": "193Ir"}, "method": {"name": "r²SCAN", "program": "dft", "known_error": "These runs use's own PAW data, which differ from the ground state's."}, "notes": ["Spin–orbit coupling is left out, which can move the gradients at and beside Ir. In our tests it moved some heavy elements' by next to nothing, and Bi's in Bi₂Se₃ by over half."], "values": {"sites": {"Ir": {"isomer_shift_mm_per_s": -0.29, "quadrupole_splitting_mm_per_s": -2.18, "Vzz_1e21_V_per_m2": -14.1, "asymmetry": 0, "Vzz_axis": "along ⟨100⟩ (towards a neighbouring B)"}}}, "structure": {"cell": {"a": 7.869}, "sites": [["Ir", "24e", 0.2585, 0, 0], ["Al", "8c", 0.25, 0.25, 0.25], ["B", "4a", 0, 0, 0]], "relaxed_in": "r²SCAN", "starting_structure": "a calculated one from the Alexandria database"}, "ground_state": {"method": "r²SCAN", "program": "dft", "energy_above_hull_meV_per_atom": 87, "magnetic_order": "none"}, "notes_on_the_results": {"notes": ["The parameters are for atoms at rest. Velocities are for the γ ray of 73 keV. The splitting has the sign of eQVzz, for the ground level's tabulated quadrupole moment Q of +751 mb (Stone, IAEA, INDC(NDS)-0833, 2021).", "By Löwdin's projections in the DFT code, Ir's d orbitals hold 7.93 electrons, and dxy + dx²−y² − (dxz + dyz)/2 − dz² is +0.22, with z along the axis of Vzz. These counts move charge from anions to cations, so they compare only between sites with like neighbours, and to about 0.03 electron. A positive imbalance makes Vzz more positive, but uneven p orbitals, which aren't counted, often outweigh it.", "The isomer shift is against Ir metal, from the density at the nucleus by a straight line that is fitted to the measured shifts of 7 sites. So few sites make the known error itself unsure, and five of them are complex ions, which we calculated in salts of our own choice.", "The remaining notes are on the crystal's structure and ground state.", "Spin–orbit coupling takes the ground state's density of states at the Fermi level from 0.45 to 0.56 per eV per atom."]}, "run_times": {"this_property": ["r²SCAN single point with electric field gradients (9 atoms, 15×15×15 k-mesh): 40 s on 4 vCPUs (Intel Xeon).", "r²SCAN single point with electric field gradients on a coarser k-mesh as a check (9 atoms, 12×12×12 k-mesh): 39 s on 4 vCPUs (Intel Xeon).", "r²SCAN single point (9 atoms, 9×9×9 k-mesh): 12 s on 4 vCPUs (Intel Xeon).", "Together these used 6.1 vCPU-minutes."]}}